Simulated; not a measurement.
{"formula": "Sc2MgPt4In", "space_group": "P4/mmm", "property": "relaxed structure and formation energy", "method": {"name": "r²SCAN", "program": "our DFT code", "known_error": "On alloys and other crystals with few anions or none in our tests, it missed measured formation enthalpies by 0.05 eV per atom and volumes by 1.5% on average. Its competing phases and elements may have used any of our builds. Put on one zero, their energies agreed within 0.13 meV per atom in nine of ten, but about one magnetic run in fifty ended in another state."}, "notes": ["A learned potential took the relaxation's first steps, and DFT finished it. No distortion of lower symmetry was looked for, except any that an order of spins or orbitals brings, so the crystal may be unstable against one.", "The values with spin–orbit coupling rest on a further run, with no atom moved. All the others leave it out. In our tests on six compounds, our DFT code and VASP differed by 0.01 eV per atom on average in the coupling's effect on the formation energy.", "The hull is built from a list of measured and predicted phases of these elements, in the same method. Most of those were relaxed by a learned potential and then loosely by DFT, which in a few left the potential's cell as it was.", "In our tests the cohesive energies of 22 transition metals missed by 0.4 eV per atom on average, and a compound carries its elements' errors in proportion.", "The states at the Fermi level are averaged over about 0.1 eV.", "A label such as Sc1 counts that element's sites, in the structure's order.", "The formation energy is relative to hcp Sc (ferromagnetic in r²SCAN, unlike the real metal; the moments lower that metal by about 40 meV per Sc atom), hcp Mg, fcc Pt and tetragonal In.", "Our list of phases has no other structure of this formula, so none was compared."], "values": {"formation_energy_eV_per_atom": -1.068, "energy_above_hull_meV_per_atom": 13, "cohesive_energy_eV_per_atom": 5.43, "band_gap_eV": 0.0, "states_at_fermi_level_per_eV_per_atom": 0.48, "unenhanced_sommerfeld_coefficient_mJ_per_K2_per_mol_of_atoms": 1.14, "density_g_per_cm3": 12.25, "volume_Å3_per_atom": 17.1, "magnetic_order": "none", "formation_energy_with_spin_orbit_eV_per_atom": -1.033, "band_gap_with_spin_orbit_eV": 0.0, "states_at_fermi_level_with_spin_orbit_per_eV_per_atom": 0.49, "dimensions_of_bonding": 3, "is_polar": false, "nearest_neighbours_Å": {"Mg–Pt": 2.79, "Sc–Pt": 2.79, "Pt–In": 2.84}, "neighbours": {"Sc1": "8 Pt at 2.84 Å, 2 Mg at 3.14 Å and 4 In at 3.30 Å", "Sc2": "8 Pt at 2.79 Å and 2 In at 3.14 Å", "Mg": "8 Pt at 2.79 Å and 2 Sc at 3.14 Å", "Pt": "4 Sc (2 at 2.79 and 2 at 2.84 Å), 2 Mg at 2.79 Å, 2 In at 2.84 Å and 6 Pt (1 at 3.06, 1 at 3.22 and 4 at 3.30 Å)", "In": "8 Pt at 2.84 Å and 6 Sc (2 at 3.14 and 4 at 3.30 Å)"}, "lowest_mixture_of_other_formulas": [{"formula": "ScPt2In", "space_group": "Pmma", "share_of_atoms": 0.5, "formation_energy_eV_per_atom": -1.022, "structure_is_from": "our own calculations"}, {"formula": "ScMgPt2", "space_group": "P4/mmm", "share_of_atoms": 0.5, "formation_energy_eV_per_atom": -1.14, "structure_is_from": "OQMD"}], "energy_above_that_mixture_meV_per_atom": 13}, "structure": {"cell": {"a": 4.667, "c": 6.281}, "sites": [["Sc", "1a", 0, 0, 0], ["Sc", "1d", 0.5, 0.5, 0.5], ["Mg", "1b", 0, 0, 0.5], ["Pt", "4i", 0, 0.5, 0.2565], ["In", "1c", 0.5, 0.5, 0]], "relaxed_in": "r²SCAN", "before_relaxation": {"source": "a calculated one from the Open Quantum Materials Database", "space_group": "P4/mmm", "cell": {"a": 4.63, "c": 6.496}, "sites": [["Sc", "1a", 0, 0, 0], ["Sc", "1d", 0.5, 0.5, 0.5], ["Mg", "1b", 0, 0, 0.5], ["Pt", "4i", 0, 0.5, 0.2586], ["In", "1c", 0.5, 0.5, 0]]}}, "notes_on_the_results": {"notes": ["No lower state came from starting with parallel spins."]}, "run_times": {"relaxation_and_ground_state": ["The learned potential PET-MAD, first guess at the structure, which DFT may not use (8 atoms): 14 s on 4 vCPUs (AMD EPYC).", "Our DFT code, r²SCAN single point, 5 runs (8 atoms): from 8 s (256 k-points, light settings) to 13 s (256 k-points, spin-polarised, light settings) on 4 vCPUs (AMD EPYC), summing to 56 s.", "Our DFT code, r²SCAN relaxation (8 atoms, 256 k-points, 6 steps): 14 s on 4 vCPUs (AMD EPYC).", "Our DFT code, r²SCAN relaxation (8 atoms, 640 k-points, 9 steps): 14 s on 16 vCPUs (AMD EPYC).", "Our DFT code, r²SCAN single point with band energies (8 atoms, 360 k-points, bands at 157 k-points): 15 s on 4 vCPUs (AMD EPYC).", "Our DFT code, r²SCAN single point with density of states (8 atoms, 180 k-points, 1,440-point k-mesh for the density of states): 12 s on 4 vCPUs (AMD EPYC).", "Our DFT code, r²SCAN+SOC single point with density of states (8 atoms, 180 k-points, 1,440-point k-mesh for the density of states): 23 s on 16 vCPUs (AMD EPYC).", "Together these used 17 vCPU-minutes."]}}